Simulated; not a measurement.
{"formula": "AgAs3O8", "space_group": "C2/m", "property": "Bader charges", "method": {"name": "r²SCAN, with Bader's analysis of the density", "program": "our DFT code", "known_error": "In our tests on over 100 crystals, our DFT code's and VASP's mean charges of an element differed by 0.01 e in the median, and by about 0.3 e at most, in perchlorates, where our DFT code's match a calculation with all the electrons."}, "notes": ["Sites are numbered by element in the order of the structure's list, and are given only where an element's atoms differ by 0.05 e or more.", "A Bader charge is not an oxidation state: in a salt it's usually smaller, and in an alloy it also counts how the atoms share the space.", "Our own script averages the atoms' charges, and gives any maximum of the density on a bond between two like atoms of a non-metal or metalloid to those atoms.", "The remaining notes are on the crystal's structure and ground state.", "r²SCAN puts Cu's and Ag's filled d levels too high, so such a compound's gap is typically 0.8 to 1.5 eV too narrow, and can close."], "values": {"mean_charges_e": {"Ag": 0.78, "As": 2.88, "O": -1.18}, "charges_of_unlike_sites_e": {"As1": 2.97, "As2": 2.83, "O1": -1.19, "O2": -1.11, "O3": -1.2}, "mean_basin_volumes_Å3": {"Ag": 20.9, "As": 7.3, "O": 14.2}}, "structure": {"cell": {"a": 7.931, "b": 5.252, "c": 7.601, "beta": 88.77}, "sites": [["Ag", "2a", 0, 0, 0], ["As", "2c", 0, 0, 0.5], ["As", "4i", 0.3499, 0, 0.7033], ["O", "4i", 0.2261, 0, 0.5208], ["O", "4i", 0.2708, 0, 0.9022], ["O", "8j", 0.0173, 0.2414, 0.3249]], "relaxed_in": "r²SCAN", "starting_structure": "a calculated one from the Open Quantum Materials Database"}, "ground_state": {"method": "r²SCAN", "program": "our DFT code", "energy_above_hull_meV_per_atom": 39, "magnetic_order": "none"}, "run_times": {"this_property": ["Our DFT code, r²SCAN single point with Bader charges (12 atoms, 256 k-points): 21 s on 4 vCPUs (AMD EPYC)."]}}